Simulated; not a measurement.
{"formula": "YAuIn2", "space_group": "I4/mmm", "property": "Mössbauer parameters", "of": {"nucleus": "197Au"}, "method": {"name": "r²SCAN", "program": "dft", "known_error": "Those of linear gold(I) were 11 to 38% too small, and those of square-planar gold(III) up to 1.9 mm/s off, most of all where the measured one is near zero."}, "notes": ["Spin–orbit coupling is left out, which can move the gradients at and beside Au and In. In our tests it moved some heavy elements' by next to nothing, and Bi's in Bi₂Se₃ by over half.", "The line was fitted to shifts from −1.47 to +2.45 mm/s, so one outside that range may be further off."], "values": {"sites": {"Au": {"isomer_shift_mm_per_s": null, "quadrupole_splitting_mm_per_s": -0.51, "Vzz_1e21_V_per_m2": -4.78, "asymmetry": 0, "Vzz_axis": "along c"}}}, "structure": {"cell": {"a": 4.711, "c": 16.577}, "sites": [["Y", "4e", 0, 0, 0.134], ["Au", "4d", 0, 0.5, 0.25], ["In", "4c", 0, 0.5, 0], ["In", "4e", 0, 0, 0.3556]], "relaxed_in": "r²SCAN", "starting_structure": "a calculated one from the Alexandria database"}, "ground_state": {"method": "r²SCAN", "program": "dft", "energy_above_hull_meV_per_atom": 34, "magnetic_order": "none"}, "notes_on_the_results": {"notes": ["The parameters are for atoms at rest. Velocities are for the γ ray of 77.3 keV. The splitting has the sign of eQVzz, for the ground level's tabulated quadrupole moment Q of +547 mb (Stone, IAEA, INDC(NDS)-0833, 2021).", "At Au the isomer shift comes out as +4.29 mm/s.", "At Au, a coarser mesh of k-points changes the quadrupole splitting by 0.03 mm/s.", "By Löwdin's projections in the DFT code, Au's d orbitals hold 9.64 electrons, and dxy + dx²−y² − (dxz + dyz)/2 − dz² is +0.02, with z along the axis of Vzz. These counts move charge from anions to cations, so they compare only between sites with like neighbours, and to about 0.03 electron. A positive imbalance makes Vzz more positive, but uneven p orbitals, which aren't counted, often outweigh it.", "The isomer shift is against a source in Pt, from the density at the nucleus by a straight line that is fitted to the measured shifts of 12 sites. It misses those by nearly a fifth of their range, so the shift isn't given as a value."]}, "run_times": {"this_property": ["r²SCAN single point with electric field gradients (8 atoms, 2,352 k-points): 65 s on 4 vCPUs (Intel Xeon).", "r²SCAN single point with electric field gradients on a coarser k-mesh as a check (8 atoms, 1,125 k-points): 50 s on 4 vCPUs (Intel Xeon).", "r²SCAN single point (8 atoms, 512 k-points): 27 s on 4 vCPUs (AMD EPYC).", "Together these used 9.5 vCPU-minutes."]}}